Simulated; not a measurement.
{"formula": "RbMoO2F3", "space_group": "Imma", "property": "electric field gradients and quadrupole couplings", "method": {"name": "r²SCAN", "program": "dft", "known_error": "In our tests on 74 crystals, 83 quadrupole couplings of various elements lay typically 10% from the measured ones, and within 25% four times in five, though small ones can be far off."}, "notes": ["The gradients are for atoms at rest. Vzz is the tensor's principal value of largest size. A coupling is the size of eQVzz/h, for the isotope's tabulated quadrupole moment Q (Stone, IAEA, INDC(NDS)-0833, 2021). A site's number counts its element's sites in the structure's order.", "The remaining notes are on the crystal's structure and ground state.", "In a wide-gap oxide of Ti, V, Nb, Ta, Mo or W, the gap in r²SCAN is typically 0 to 15% below the measured edge of absorption, by our tests."], "values": {"sites": {"Rb": {"Vzz_1e21_V_per_m2": 4.27, "asymmetry": 0.51, "Vzz_axis": "along b", "isotope": "87Rb", "quadrupole_coupling_size_MHz": 13.8, "highest_NQR_line_MHz": 7.17}, "Mo": {"Vzz_1e21_V_per_m2": -6.61, "asymmetry": 0.3, "isotope": "95Mo", "quadrupole_coupling_size_MHz": 3.52, "highest_NQR_line_MHz": 1.04}, "O": {"Vzz_1e21_V_per_m2": 5.94, "asymmetry": 0.08, "isotope": "17O", "quadrupole_coupling_size_MHz": 3.68, "highest_NQR_line_MHz": 1.1}, "F1": {"Vzz_1e21_V_per_m2": 9.98, "asymmetry": 0.08}, "F2": {"Vzz_1e21_V_per_m2": 8.62, "asymmetry": 0.01}}}, "structure": {"cell": {"a": 5.518, "b": 6.337, "c": 13.496}, "sites": [["Rb", "4e", 0, 0.25, 0.6359], ["Mo", "4e", 0, 0.25, 0.1279], ["O", "8i", 0.2395, 0.25, 0.0493], ["F", "4c", 0.25, 0.25, 0.25], ["F", "8h", 0, 0.0428, 0.8377]], "relaxed_in": "r²SCAN", "starting_structure": "a calculated one from the Open Quantum Materials Database"}, "ground_state": {"method": "r²SCAN", "program": "dft", "energy_above_hull_meV_per_atom": 0, "magnetic_order": "none"}, "run_times": {"this_property": ["r²SCAN single point with electric field gradients (14 atoms, 160 k-points): 33 s on 4 vCPUs (Intel Xeon)."]}}